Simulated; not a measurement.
{"defect": "In in place of Al", "place": "4.5 Å into the amorphous Al₂O₃ from interface 2, amorphous In₃GaZn₂O₈ over amorphous Al₂O₃", "stack": "amorphous Al₂O₃ on amorphous In₃GaZn₂O₈", "series": ["In on the Al site of amorphous Al₂O₃ in a stack of amorphous Al₂O₃ on amorphous In₃GaZn₂O₈, by its depth at interface 2, amorphous In₃GaZn₂O₈ over amorphous Al₂O₃"], "model": "The clean cell has 270 atoms and is 11.0 × 11.0 Å in the plane. It repeats 15 Å of amorphous In₃GaZn₂O₈ and 12 Å of amorphous Al₂O₃, with no vacuum. The periodic stack has 15 Å of amorphous In₃GaZn₂O₈ and 12 Å of amorphous Al₂O₃, with two abrupt interfaces and no hydrogen. Both glasses were melted and quenched together, with walls to keep their cations from mixing, on the learned potential NEP89, and then annealed on the learned potential PET-MAD, while a restraint kept the layers from polarising along the normal. This one was chosen from 8 that r²SCAN relaxed, by their energies, gaps, built-in fields and odd coordinations. It was quenched as InGaZnO₄, and In then replaced half of the Ga, evenly in depth and on the sites with more neighbours. r²SCAN aged it by keeping whichever of 882 local disturbances lowered it, and relaxed its atoms and its period at a fixed area. The glass rearranged on that replacement, with atoms moving by up to 2.1 Å, so a site may have other neighbours than in the InGaZnO₄ stack. It is one model of many possible local structures.", "method": "Plane-wave PAW DFT in our DFT code, with waves that fade out about a cutoff of 510 eV and end at 561, the one k-point (¼, ¼, ¼) and 0.01 eV of Gaussian smearing. The meta-GGA r²SCAN and the screened hybrid HSE06 each relaxed all the atoms, at a fixed lattice. The learned potential PET-MAD, which knows no charge, relaxed 40 starts near this site and proposed 6 forms. Rough neutral single points, and then the relaxed states' orbitals, suggested which charges could be stable with the Fermi level between about -0.3 and 3.9 eV on HSE06's scale below. No charge past ±4 was tried, nor past ±2 in a cell that differs from the clean one only by an O atom or an added H. r²SCAN relaxed the likeliest forms, and some that were built by rule, with the charge 0 or −1. In each charge that it held, it also relaxed any new form among the lowest two that another learned potential found from those forms and 32 or more distortions. That search had two rounds, whose starts and forms are counted together, repeats included. The second had more and other distortions, and handed up to twice as many forms to r²SCAN. HSE06 relaxed the lowest of them and further starts, with the charge 0 or −1. Each charge's lowest state was then solved again, in every functional, with a free spin and a search for lower electronic states. A charge counts only if it stays at the defect. Its periodic images are removed by this study's own solution of Komsa and Pasquarello's model, with a Gaussian charge and a fitted dipole between layers of calculated permittivity, lined up at the far atoms. As a check, HSE06 relaxed each state again in a cell of twice the area, without that search. A layer's band edges are calculated apart, in the same functional on a k-mesh, and lined up by the potential at its inner atoms. They are the bulk material's, and lack a thin layer's confinement, though a monolayer's are those of the lone sheet. A crystal's have r²SCAN's shift from spin–orbit coupling, which nothing else has, and a glass's lie in the tails of its bands. No energy has vibrations or temperature.", "known_errors": "Against 10 measured levels of dangling bonds at Si and SiC under SiO₂, HSE06 was 0.58 eV off on average (28% of the gap). That failed our check, as it did no better between like cases than predicting no change. On Si its +1/0 levels were on average 0.31 eV too low (28%), and its 0/−1 levels 0.13 eV too high (12%). On SiC those of a C adatom over a second-layer C, which may not be the measured centre, were 2.01 eV too high (62%). Against 46 measured levels of main-group defects in bulk crystals, placed in the middle of such stacks' channels, HSE06 gave a value for 43, and was 0.13 eV off on average (7% of the gap). That missed our marks, but beat predicting no change between like cases. Against 24 measured levels of transition metals placed likewise, HSE06 was 0.18 eV off on average (13% of the gap). That passed our check. Against 9 measured levels in insulators, which are less surely assigned, HSE06 gave a value for 7, and was 0.54 eV off on average (8% of the insulator's calculated gap), mostly too low. That missed our marks, but beat predicting no change between like cases. Against 36 measured valence offsets at insulators, HSE06 was 0.73 eV off on average (36% of their size), mostly too low. That missed our marks, but beat predicting no change between like cases. HSE06's isotropic hyperfine couplings were a median of 22% from 9 measured ones. That missed our marks, but beat predicting no change between like cases. A 4×4 k-mesh moved r²SCAN's formation energies of seven defects by up to 0.03 eV (about 1%) in a stack on Si that is 12 Å wide, and a Si vacancy's by 0.18 eV (about 5%) in one of 11 Å. The search for forms had one round unless the method says two, and it can miss a lower one, above all in a glass. After one round, a harder search put some charge over 0.1 eV lower in r²SCAN in 18 of 70 random defects, by 0.55 eV on average (19% of those formation energies) and up to 1.3. After two, a third round did so in 8 of 50 others, by 0.47 eV on average (23% of those formation energies) and up to 1.0. A state with fewer than two unpaired electrons had our DFT code's light search for lower electronic states, and its standard one lowered none of 180 such states. In 139 defects, VASP's r²SCAN levels on the same structures differed by 0.02 eV on average (0.8% of the first layer's HSE06 gap).", "notes": ["None of the other charges that were tried gave HSE06 a deep level in that range. This cell can't show a shallow level.", "The defect may have further levels in its own layer's wider gap, since a charge whose orbital lies in the bands of amorphous In₃GaZn₂O₈ can't be kept on it here."], "conventions": "Edges, levels and orbitals count from each functional's own valence edge of amorphous In₃GaZn₂O₈, where that layer comes nearest to the defect. A formation energy has the Fermi level there, and exchanges atoms with tetragonal In and fcc Al. A solid element has its r²SCAN structure, a dense k-mesh, and no spin unless it's Cr, Mn, Fe, Co or Ni. A hybrid's energy for a metal is a doubtful zero, as the program often warned there of an unstable state, and its search lowered Co and Ni by 0.1 to 0.3 eV an atom. Atoms keep their numbers in the clean stack. The near atoms' places count from the defect's centre, with z across the layers. Each is at its periodic image nearest that, so a bond may cross the cell's edge. An IAO charge is an atom's charge in our DFT code's intrinsic atomic orbitals.", "the_site_in_the_clean_stack_in_HSE06": {"atoms": [{"atom": "Al151", "bonds_angstrom": ["O 1.812", "O 1.816", "O 1.831", "O 1.864", "O 1.990"], "iao_charge": 1.32}]}, "band_edges_eV": {"HSE06": {"amorphous In₃GaZn₂O₈": {"valence": 0.0, "conduction": 2.26}, "amorphous Al₂O₃": {"valence": -0.29, "conduction": 5.15}}, "HISS": {"amorphous In₃GaZn₂O₈": {"valence": 0.0, "conduction": 3.19}, "amorphous Al₂O₃": {"valence": -0.38, "conduction": 6.13}}, "TASK": {"amorphous In₃GaZn₂O₈": {"valence": 0.0, "conduction": 2.07}, "amorphous Al₂O₃": {"valence": -0.41, "conduction": 5.71}}, "r²SCAN": {"amorphous In₃GaZn₂O₈": {"valence": 0.0, "conduction": 1.18}, "amorphous Al₂O₃": {"valence": -0.28, "conduction": 4.09}}}, "lowest held charges as the Fermi level rises through the gap of amorphous In₃GaZn₂O₈": {"HSE06": ["0"], "HISS": ["0"], "TASK": ["0"], "r²SCAN": ["0"]}, "charge_states": [{"charge": "0", "formation_energy_eV": {"HSE06": 4.25, "HISS": 4.22, "r²SCAN": 4.15}, "in_HSE06": {"net_spin_moment_mu_B": 0, "atoms": [{"atom": "In271", "bonds_angstrom": {"O236": 2.015, "O217": 2.023, "O139": 2.074, "O125": 2.087, "O73": 2.251}, "iao_charge": 1.33}, {"atom": "O79", "bonds_angstrom": {"Al154": 1.78, "Al161": 1.818, "Al156": 1.873}, "bond_angles_degrees": [103.8, 126.0, 128.7], "iao_charge": -0.89, "iao_charge_in_the_clean_stack": -0.87}, {"atom": "Al174", "bonds_angstrom": {"O196": 1.721, "O217": 1.765, "O270": 1.778, "O98": 1.819}, "bond_angles_degrees": [89.7, 104.6, 111.1, 111.1, 118.2, 118.7], "iao_charge": 1.36, "iao_charge_in_the_clean_stack": 1.34}, {"atom": "Al161", "bonds_angstrom": {"O217": 1.755, "O71": 1.771, "O79": 1.818, "O244": 1.824}, "bond_angles_degrees": [88.0, 97.4, 99.5, 112.5, 115.0, 141.1], "iao_charge": 1.38, "iao_charge_in_the_clean_stack": 1.35}, {"atom": "O255", "bonds_angstrom": {"Al191": 1.714, "Al175": 1.734}, "bond_angles_degrees": [124.7], "iao_charge": -0.92, "iao_charge_in_the_clean_stack": -0.87}], "new_bonds_angstrom": {"O73–In271": 2.25, "O125–In271": 2.09, "O139–In271": 2.07, "O217–In271": 2.02, "O236–In271": 2.01}, "broken_bonds_angstrom": {"O79–Al174": 2.45, "Al161–O255": 2.67}, "largest_move_of_a_host_atom_angstrom": {"within 5 Å": 0.42, "beyond": 0.2}, "included_correction_for_periodic_images_eV": 0.0, "near_atoms_angstrom": {"In271": [0.0, 0.0, 0.0], "O236": [1.36, 1.46, 0.29], "O217": [1.21, -1.28, -1.0], "O139": [-1.51, 0.87, 1.12], "O125": [-1.6, -0.79, -1.08], "O73": [0.22, -0.79, 2.1], "O233": [-0.34, 2.07, -1.61], "Al166": [-0.84, 0.5, 2.66], "Al175": [-2.11, -2.06, 0.01], "O255": [-0.76, -2.87, 0.72], "Al174": [2.38, -0.56, -2.1], "Al150": [1.47, 2.57, -1.39], "Al141": [-1.11, 3.08, -0.28], "O270": [1.95, 1.13, -2.48], "Al161": [1.6, -2.93, -0.54], "Al160": [1.63, -1.71, 2.48], "Al142": [-3.28, 0.68, 0.74], "O244": [2.33, -2.61, 1.11], "O98": [1.81, -1.06, -3.76], "O196": [4.05, -0.7, -1.73], "O79": [2.8, -2.96, -1.91], "Al191": [-0.87, -4.14, 1.86], "O71": [1.01, -4.58, -0.71], "Al154": [2.48, -3.05, -3.66], "Al156": [4.6, -2.47, -1.8]}}, "change of HSE06's formation energy in a cell of twice the area, eV": -0.02, "higher_forms_without_the_electronic_search": {"r²SCAN": [{"eV_higher": 0.57, "net_spin_moment_mu_B": 0, "new_bonds_angstrom": {"O73–In271": 2.39, "O123–Al166": 1.81, "O125–In271": 2.12, "O139–In271": 2.07, "O217–In271": 2.04, "O236–In271": 1.99}, "broken_bonds_angstrom": {"O123–Al142": 2.91, "Al166–O208": 3.32}}]}}], "to_add_to_HSE06's_formation_energies_eV": {"with Al from amorphous Al₂O₃ that is in equilibrium with the element O": -7.49}, "charges_tried_and_not_held": {"HSE06": {"−1": "an electron lay in the stack's own empty states, wholly or in part"}, "r²SCAN": {"−1": "an electron lay in the stack's own empty states, wholly or in part"}}, "agreement_of_the_functionals": {"formation_energies_of_one_sign": "1 of 1"}, "run_times": ["r²SCAN relaxation in our DFT code, 7 runs (270 atoms): 64 to 383 s each on 16 vCPUs (AMD EPYC, Intel Xeon).", "search of the defect's forms with the learned potential PET-MAD, 2 runs (270 atoms): 239 to 265 s each on 16 vCPUs (AMD EPYC).", "r²SCAN single point with a search for lower states in our DFT code, 2 runs (270 atoms): 129 to 155 s each on 16 vCPUs (AMD EPYC).", "r²SCAN rough single points on the proposed forms in our DFT code (270 atoms): 110 s on 16 vCPUs (AMD EPYC).", "relaxations with a learned potential, and not DFT, 2 runs (270 atoms): 8 to 16 s each on one shared H100.", "HSE06 relaxation in our DFT code, 2 runs (270 to 540 atoms): 25 to 32 s each on one H200.", "HSE06 single point with a search for lower states in our DFT code, 2 runs (270 atoms): 598 to 738 s each on 32 vCPUs (AMD EPYC).", "HSE06 relaxation in our DFT code (270 atoms): 1,013 s on 16 vCPUs (Intel Xeon).", "HSE06 relaxation in our DFT code (270 atoms): 629 s on 32 vCPUs (AMD EPYC).", "HISS single point with a search for lower states in our DFT code, 2 runs (270 atoms): 750 to 909 s each on 32 vCPUs (AMD EPYC, Intel Xeon).", "TASK single point with a search for lower states in our DFT code, 2 runs (270 atoms): 136 to 327 s each on 16 vCPUs (AMD EPYC, Intel Xeon).", "HSE06 relaxation in our DFT code (540 atoms): 53 s on one H100."]}